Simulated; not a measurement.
{"material": "amorphous SiO₂/largely crystalline HfO₂ with an oxide layer of 75% Th and 25% B", "family": "dipole layers between amorphous silica and largely crystalline hafnia", "design": {"dopant": "B", "codopant": "Th", "share": 75}, "added_cations_1e14_per_cm2": {"B": 1.81, "Th": 5.44}, "method": "Learned potentials made this structure. NEP89 quenched the two films, and PET-MAD relaxed them, and then, with every mass set to 25 u, melted the middle of the stack at 5000 K, held it at 3200 K for 4.5 ps, cooled it to 1400 K in 9 ps and then to 100 K, and relaxed it. r²SCAN at 500 eV (PAW, Γ point, dipole correction) then relaxed it for up to 12 steps, towards 0.12 eV/Å. Atoms tagged 0 stayed where the potentials put them, and those tagged 2 moved as one body. The undoped stacks' and crystalline oxides' values were calculated beforehand in the DFT code, with the same PAW files. A threshold shift is the vacuum step of a blank, which is the same stack with a layer of HfO₂, less this stack's.", "check_against_measurements": "This method missed its check: for six elements, differences between mean shifts were 0.32 V off, where 0.25 was allowed and predicting no change gives 0.44. That supports a large change's direction, and not its size. The other quantities are unchecked. No measured shift was compared for B. No measured shift was compared for Th.", "limits": "There is no silicon channel, gate metal or fixed charge, and the layer was put at the interface by hand. The potentials have no explicit long-range electrostatics. PET-MAD's energies favour large dipoles more than r²SCAN's do, so it probably exaggerates differences between layers. The slab's free faces can set its gap. The melt's height is fixed by an assumed volume for each oxide, which the added thickness mostly repeats.", "note": "This is one small glass. Its step scatters from glass to glass by 0.6 to 1.2 V, depending on the layer, so only the mean of many is a prediction. A state's shares are as the DFT code divides it among the atoms, and another division would give other shares.", "zero_of_the_shifts": "The blank only adds HfO₂ to HfO₂, which should shift nothing, yet its vacuum step lies 0.26 ± 0.05 V from that of the stack with no layer, for an unknown cause. So the zero of these shifts is unsure by about that much, and those from the blank were mostly more negative than the measured ones.", "threshold_shift_of_all_cells_V": {"mean": -0.376, "standard_error": 0.064, "cells": 128, "mean_from_the_stack_with_no_layer": -0.111}, "r2SCAN": {"vacuum_step_hafnia_less_silica_eV": -2.235, "slab_gap_eV": 3.816, "highest_filled_state_shares": {"Si": 0.03, "O": 0.95, "Hf": 0.0, "Th": 0.02, "B": 0.0}, "lowest_empty_state_shares": {"Si": 0.0, "O": 0.4, "Hf": 0.6, "Th": 0.0, "B": 0.0}, "threshold_shift_V": 0.63, "largest_force_left_eV_per_angstrom": 0.135, "dopants": {"B": {"effective_coordination_number": 2.96, "oxygen_bond_angstrom": 1.379, "share_of_its_oxygens_on_Si": 0.5, "share_of_its_oxygens_on_Hf": 0.0}, "Th": {"effective_coordination_number": 6.08, "oxygen_bond_angstrom": 2.355, "share_of_its_oxygens_on_Si": 0.36, "share_of_its_oxygens_on_Hf": 0.54}}, "Si_O_Si_bridges": 42, "oxygens_on_one_Si": 12, "O_O_bonds": 0}, "structure_from_the_learned_potentials": {"cell_angstrom": [10.5, 10.5, 30.0], "elements": "Si Si O O Si O O Si O Si Si Si O O O O Si Si O O O O Si O O O O O Si O Si O O O O O Si O Si O Si O O O O O O O O O Si O Si Si Si Si O Si O O O O O Si Si O O O O O O Si O Hf O Hf O O O O O O O O O Hf O Hf Hf O O O O O O Hf Hf O Hf Hf O O O O O O Hf Hf O Hf Hf Hf O O Hf O Hf O O Hf O Hf O O Hf Hf O Hf O O O O O O Hf O O O O Hf O Hf O O O O Th O O O O B O Th B Th O Th O O O O Th O O Th O", "tags": "01100001000110100010110101011010010101101011100000010111000111101101010122212111112121121221121211112112222111212221222222221211222111221122111111111111111111111111111", "positions_angstrom": [[4.136, 7.156, 6.539], [6.727, 6.48, 14.173], [7.489, 1.782, 10.628], [8.192, 3.64, 8.857], [0.783, 10.255, 6.191], [3.46, 0.611, 9.223], [5.888, 6.121, 8.757], [4.369, 6.267, 11.97], [10.328, 5.417, 8.136], [1.398, 2.364, 6.684], [1.23, 7.497, 6.11], [6.898, 9.504, 13.935], [10.026, 6.657, 12.222], [1.045, 3.868, 6.26], [2.172, 4.26, 10.538], [9.166, 0.664, 9.056], [3.33, 0.616, 7.615], [4.938, 7.411, 9.154], [6.722, 6.221, 15.791], [4.761, 0.127, 7.076], [1.699, 9.399, 17.629], [7.448, 10.428, 15.138], [5.347, 4.935, 7.735], [5.354, 0.592, 11.41], [4.253, 4.158, 8.644], [7.622, 5.133, 13.801], [7.31, 9.97, 7.292], [1.165, 6.685, 10.274], [0.03, 7.66, 11.105], [4.71, 5.647, 6.42], [8.374, 3.104, 10.328], [0.608, 2.029, 8.065], [0.932, 1.259, 5.555], [0.939, 0.66, 10.332], [3.703, 7.352, 8.098], [4.695, 4.884, 11.181], [5.804, 9.42, 7.36], [3.953, 2.512, 10.791], [8.012, 3.81, 12.944], [8.168, 1.87, 6.91], [10.466, 1.54, 9.461], [9.794, 10.191, 6.787], [1.64, 3.601, 14.31], [0.689, 8.998, 11.679], [2.404, 7.176, 16.766], [0.265, 6.257, 5.666], [1.03, 7.616, 7.739], [5.348, 8.243, 6.292], [2.071, 10.156, 7.209], [5.714, 8.797, 8.864], [7.937, 3.423, 7.284], [9.97, 2.758, 10.427], [8.584, 0.428, 7.534], [3.9, 0.924, 10.769], [3.723, 3.991, 10.218], [1.256, 0.018, 11.783], [6.418, 3.913, 7.107], [10.377, 4.962, 6.573], [2.784, 7.264, 5.682], [4.54, 7.381, 10.745], [2.898, 6.192, 12.638], [7.989, 4.257, 11.372], [1.87, 5.335, 18.704], [0.256, 6.779, 8.904], [6.763, 1.196, 11.95], [9.598, 3.523, 13.217], [2.973, 2.084, 6.986], [9.643, 7.723, 9.69], [0.846, 8.879, 5.34], [7.017, 2.465, 13.022], [8.918, 4.305, 6.329], [2.112, 8.674, 16.195], [3.475, 0.308, 24.596], [10.095, 7.306, 23.133], [5.961, 2.057, 22.833], [8.448, 5.559, 20.506], [5.959, 5.556, 22.84], [4.566, 7.243, 21.023], [9.922, 6.859, 16.49], [8.39, 2.935, 15.506], [9.645, 5.366, 18.853], [7.082, 5.67, 18.786], [0.71, 9.054, 22.84], [1.926, 2.132, 18.678], [0.707, 5.557, 22.846], [7.6, 1.364, 16.466], [4.648, 2.038, 19.078], [2.182, 2.057, 24.225], [5.744, 0.051, 19.218], [8.723, 3.805, 24.601], [8.684, 2.062, 22.637], [5.267, 9.336, 14.093], [9.703, 0.302, 21.093], [3.437, 2.063, 22.641], [7.048, 8.932, 19.044], [10.094, 3.806, 23.13], [3.124, 1.983, 20.475], [5.399, 6.433, 13.24], [0.592, 3.768, 19.136], [8.66, 2.06, 20.61], [5.96, 9.055, 22.838], [4.386, 0.936, 14.812], [9.861, 3.874, 20.963], [3.435, 9.054, 22.644], [3.473, 3.806, 24.599], [8.681, 5.555, 22.644], [2.181, 5.555, 24.23], [3.18, 9.081, 20.598], [4.57, 0.265, 20.985], [8.597, 9.114, 20.472], [2.181, 9.055, 24.228], [0.468, 0.557, 18.116], [8.724, 0.309, 24.591], [8.722, 7.306, 24.603], [7.43, 9.054, 24.226], [9.778, 7.325, 20.789], [10.098, 0.306, 23.124], [6.282, 3.805, 24.651], [3.432, 5.555, 22.643], [7.432, 2.057, 24.221], [3.472, 7.305, 24.598], [4.848, 0.307, 23.126], [6.284, 0.308, 24.651], [1.032, 3.804, 24.657], [3.168, 5.498, 20.454], [7.43, 5.555, 24.228], [0.285, 3.907, 16.944], [5.798, 3.895, 19.174], [1.035, 0.307, 24.651], [1.032, 7.308, 24.66], [6.282, 7.307, 24.653], [2.072, 0.181, 20.266], [3.812, 3.632, 16.628], [2.1, 7.391, 20.325], [4.844, 3.806, 23.126], [8.684, 9.052, 22.643], [9.839, 2.104, 19.015], [2.038, 3.745, 20.667], [0.71, 2.058, 22.838], [4.845, 7.304, 23.127], [4.567, 3.846, 20.938], [5.86, 7.275, 19.447], [7.319, 3.711, 20.484], [7.329, 0.618, 20.253], [6.984, 3.137, 17.685], [0.681, 6.128, 14.642], [1.044, 4.984, 12.351], [5.871, 0.6, 17.327], [0.771, 8.465, 15.275], [2.885, 0.142, 11.783], [7.385, 10.344, 12.619], [0.23, 7.168, 15.388], [9.428, 0.764, 16.841], [2.138, 4.948, 16.099], [4.336, 10.096, 14.72], [3.636, 1.539, 16.814], [9.915, 9.347, 18.938], [0.563, 7.355, 18.62], [1.445, 1.158, 16.348], [7.418, 7.952, 13.908], [0.613, 0.75, 13.054], [4.474, 8.925, 19.037], [8.331, 4.926, 16.708], [3.321, 9.456, 15.481], [7.274, 7.221, 20.851], [0.059, 2.051, 14.766], [4.591, 5.581, 19.006]]}, "structure_after_r2SCAN": {"cell_angstrom": [10.5, 10.5, 30.0], "elements": "Si Si O O Si O O Si O Si Si Si O O O O Si Si O O O O Si O O O O O Si O Si O O O O O Si O Si O Si O O O O O O O O O Si O Si Si Si Si O Si O O O O O Si Si O O O O O O Si O Hf O Hf O O O O O O O O O Hf O Hf Hf O O O O O O Hf Hf O Hf Hf O O O O O O Hf Hf O Hf Hf Hf O O Hf O Hf O O Hf O Hf O O Hf Hf O Hf O O O O O O Hf O O O O Hf O Hf O O O O Th O O O O B O Th B Th O Th O O O O Th O O Th O", "tags": "01100001000110100010110101011010010101101011100000010111000111101101010122212111112121121221121211112112222111212221222222221211222111221122111111111111111111111111111", "positions_angstrom": [[4.136, 7.156, 6.539], [6.762, 6.493, 14.035], [7.476, 1.804, 10.569], [8.192, 3.64, 8.857], [0.783, 10.255, 6.191], [3.46, 0.611, 9.223], [5.888, 6.121, 8.757], [4.384, 6.215, 11.898], [10.328, 5.417, 8.136], [1.398, 2.364, 6.684], [1.23, 7.497, 6.11], [6.923, 9.442, 13.762], [10.051, 6.607, 12.226], [1.045, 3.868, 6.26], [2.14, 4.358, 10.406], [9.166, 0.664, 9.056], [3.33, 0.616, 7.615], [4.938, 7.411, 9.154], [6.621, 6.313, 15.638], [4.761, 0.127, 7.076], [1.565, 9.233, 17.434], [7.456, 10.345, 14.977], [5.347, 4.935, 7.735], [5.32, 0.68, 11.372], [4.253, 4.158, 8.644], [7.686, 5.097, 13.833], [7.31, 9.97, 7.292], [1.169, 6.713, 10.278], [0.0, 7.639, 11.106], [4.71, 5.647, 6.42], [8.387, 3.114, 10.32], [0.608, 2.029, 8.065], [0.932, 1.259, 5.555], [0.95, 0.65, 10.312], [3.703, 7.352, 8.098], [4.686, 4.818, 11.139], [5.804, 9.42, 7.36], [3.726, 2.508, 10.838], [8.076, 3.765, 12.949], [8.168, 1.87, 6.91], [10.468, 1.531, 9.452], [9.794, 10.191, 6.787], [1.908, 3.429, 14.44], [0.62, 8.991, 11.683], [2.546, 7.127, 16.505], [0.265, 6.257, 5.666], [1.03, 7.616, 7.739], [5.348, 8.243, 6.292], [2.071, 10.156, 7.209], [5.714, 8.797, 8.864], [7.937, 3.423, 7.284], [9.978, 2.753, 10.421], [8.584, 0.428, 7.534], [3.841, 0.922, 10.768], [3.678, 3.974, 10.175], [1.25, -0.017, 11.752], [6.418, 3.913, 7.107], [10.377, 4.962, 6.573], [2.784, 7.264, 5.682], [4.517, 7.36, 10.724], [2.946, 6.141, 12.622], [8.016, 4.254, 11.389], [1.598, 5.364, 18.421], [0.256, 6.779, 8.904], [6.756, 1.204, 11.876], [9.683, 3.534, 13.171], [2.973, 2.084, 6.986], [9.611, 7.678, 9.698], [0.846, 8.879, 5.34], [7.046, 2.443, 12.971], [8.918, 4.305, 6.329], [2.138, 8.606, 16.003], [3.143, 0.294, 24.227], [9.763, 7.292, 22.764], [5.629, 2.042, 22.463], [8.088, 5.483, 20.133], [5.626, 5.541, 22.471], [4.266, 7.272, 20.665], [9.832, 6.819, 16.171], [8.319, 2.845, 15.246], [9.373, 5.334, 18.516], [6.785, 5.638, 18.396], [0.377, 9.04, 22.471], [1.796, 2.255, 18.352], [0.375, 5.542, 22.477], [7.572, 1.314, 16.27], [4.451, 1.931, 18.72], [1.85, 2.043, 23.855], [5.499, 0.029, 18.865], [8.391, 3.791, 24.232], [8.352, 2.047, 22.268], [5.294, 9.2, 13.946], [9.412, 0.289, 20.751], [3.105, 2.049, 22.271], [6.816, 8.902, 18.684], [9.762, 3.792, 22.76], [2.911, 2.044, 20.101], [5.49, 6.367, 13.079], [0.339, 3.744, 18.84], [8.354, 2.073, 20.236], [5.627, 9.041, 22.468], [4.424, 0.862, 14.452], [9.535, 3.867, 20.626], [3.103, 9.04, 22.275], [3.141, 3.791, 24.23], [8.349, 5.541, 22.275], [1.849, 5.54, 23.86], [2.912, 9.079, 20.202], [4.265, 0.242, 20.632], [8.328, 9.127, 20.112], [1.848, 9.04, 23.859], [0.468, 0.506, 17.946], [8.391, 0.294, 24.222], [8.39, 7.292, 24.234], [7.098, 9.04, 23.856], [9.469, 7.308, 20.42], [9.766, 0.292, 22.755], [5.95, 3.79, 24.281], [3.1, 5.541, 22.274], [7.1, 2.043, 23.852], [3.14, 7.291, 24.228], [4.515, 0.292, 22.757], [5.952, 0.294, 24.281], [0.7, 3.79, 24.287], [2.884, 5.526, 20.12], [7.098, 5.54, 23.858], [0.17, 3.839, 16.678], [5.433, 3.889, 18.608], [0.702, 0.293, 24.282], [0.7, 7.294, 24.291], [5.95, 7.292, 24.284], [1.781, 0.192, 19.805], [4.129, 3.74, 16.755], [1.801, 7.403, 20.025], [4.512, 3.791, 22.756], [8.352, 9.038, 22.273], [9.707, 2.032, 18.779], [1.738, 3.768, 20.393], [0.378, 2.043, 22.468], [4.512, 7.29, 22.758], [4.26, 3.808, 20.49], [5.598, 7.261, 19.073], [6.999, 3.669, 20.055], [7.076, 0.573, 19.9], [6.925, 3.074, 17.399], [0.8, 5.992, 14.537], [1.096, 4.96, 12.277], [5.717, 0.588, 16.978], [0.829, 8.351, 15.045], [2.881, 0.044, 11.758], [7.371, 10.312, 12.458], [0.257, 7.076, 15.162], [9.434, 0.775, 16.603], [2.219, 4.937, 16.068], [4.36, 10.011, 14.495], [3.633, 1.613, 16.354], [9.704, 9.34, 18.633], [0.245, 7.35, 18.36], [1.493, 0.981, 16.198], [7.501, 7.915, 13.702], [0.637, 0.768, 13.003], [4.231, 8.924, 18.672], [8.206, 4.879, 16.407], [3.335, 9.484, 15.345], [6.952, 7.159, 20.504], [0.077, 2.038, 14.734], [4.286, 5.645, 18.673]]}, "run_times": ["melt and quench of 2 cells with the learned potential PET-MAD, 64 runs (167 atoms): 2,367 to 5,486 s each on 4 vCPUs (AMD EPYC, Intel Xeon).", "r²SCAN relaxation, 128 runs (167 atoms): 151 to 1,305 s each on 16 vCPUs (AMD EPYC, Intel Xeon).", "HSE06 single point, 4 runs (167 atoms): 779 to 1,494 s each on 16 vCPUs (AMD EPYC, Intel Xeon)."]}